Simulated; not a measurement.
{"formula": "Sc5AuIn4", "space_group": "P4/mmm", "property": "electric field gradients and quadrupole couplings", "method": {"name": "r²SCAN", "program": "dft", "known_error": "These runs use the DFT code's usual PAW data, as the ground state did."}, "notes": ["The gradients are for atoms at rest. Vzz is the tensor's principal value of largest size. A coupling is the size of eQVzz/h, for the isotope's tabulated quadrupole moment Q (Stone, IAEA, INDC(NDS)-0833, 2021). A site's number counts its element's sites in the structure's order.", "Spin–orbit coupling is left out, which can move the gradients at and beside Au and In. In our tests it moved some heavy elements' by next to nothing, and Bi's in Bi₂Se₃ by over half.", "The gradients are those of the magnetic state, whose order, uneven filling of the orbitals or slight distortion can give a site a gradient or an asymmetry that the structure's symmetry forbids. Where it makes a site's atoms differ, the largest is given. An NQR line leaves out the hyperfine field of that order, which would split it.", "The remaining notes are on the crystal's structure and ground state.", "r²SCAN can give a metal moments that are too large, or that the real one lacks, and can choose the wrong order."], "caution": "The crystal's structure or ground state is in some doubt; see the notes after the results.", "structure": {"cell": {"a": 3.268, "c": 20.447}, "sites": [["Sc", "1a", 0, 0, 0], ["Sc", "2g", 0, 0, 0.208], ["Sc", "2g", 0, 0, 0.4143], ["Au", "1d", 0.5, 0.5, 0.5], ["In", "2h", 0.5, 0.5, 0.1041], ["In", "2h", 0.5, 0.5, 0.3112]], "relaxed_in": "r²SCAN", "starting_structure": "a calculated one from the Alexandria database"}, "values": {"sites": {"Sc1": {"Vzz_1e21_V_per_m2": 1.26, "asymmetry": 0.0, "isotope": "45Sc", "quadrupole_coupling_size_MHz": 6.68, "highest_NQR_line_MHz": 1.43}, "Sc2": {"Vzz_1e21_V_per_m2": 1.21, "asymmetry": 0.0, "isotope": "45Sc", "quadrupole_coupling_size_MHz": 6.42, "highest_NQR_line_MHz": 1.38}, "Sc3": {"Vzz_1e21_V_per_m2": 1.16, "asymmetry": 0.0, "isotope": "45Sc", "quadrupole_coupling_size_MHz": 6.17, "highest_NQR_line_MHz": 1.32}, "Au": {"Vzz_1e21_V_per_m2": 7.78, "asymmetry": 0.0, "Vzz_axis": "along c", "isotope": "197Au", "quadrupole_coupling_size_MHz": 103, "highest_NQR_line_MHz": 51.5}, "In1": {"Vzz_1e21_V_per_m2": -12.4, "asymmetry": 0.0, "isotope": "115In", "quadrupole_coupling_size_MHz": 232, "highest_NQR_line_MHz": 38.7}, "In2": {"Vzz_1e21_V_per_m2": -10.8, "asymmetry": 0.0, "isotope": "115In", "quadrupole_coupling_size_MHz": 202, "highest_NQR_line_MHz": 33.6}}}, "ground_state": {"method": "r²SCAN", "program": "dft", "energy_above_hull_meV_per_atom": 23, "magnetic_order": "antiferromagnetic", "kind_of_order_is_decided_in_this_method": false}, "notes_on_the_results": {"notes": ["By Löwdin's projections in the DFT code, Au's d orbitals hold 9.59 electrons, and dxy + dx²−y² − (dxz + dyz)/2 − dz² is +0.01, with z along the axis of Vzz. These counts move charge from anions to cations, so they compare only between sites with like neighbours, and to about 0.03 electron. A positive imbalance makes Vzz more positive, but uneven p orbitals, which aren't counted, often outweigh it.", "The gradient at Au is less sure than the known error says. Those of linear gold(I) were 11 to 38% too small, and those of square-planar gold(III) up to 1.9 mm/s off, most of all where the measured one is near zero.", "At Sc1, Sc2, Sc3, In1 and In2, a coarser mesh of k-points may change the gradient by up to a quarter, or by 0.04 × 10²¹ V/m² where it is small.", "The remaining notes are on the crystal's structure and ground state.", "The magnetic order is undecided, since the lowest states are too close to rank with confidence."]}, "run_times": {"this_property": ["r²SCAN single point with electric field gradients (20 atoms, 450 k-points, spin-polarised): 3.0 min on 16 vCPUs (Intel Xeon).", "r²SCAN single point with electric field gradients on a coarser k-mesh as a check (20 atoms, 242 k-points, spin-polarised): 8.8 min on 4 vCPUs (Intel Xeon).", "r²SCAN single point (20 atoms, 242 k-points, spin-polarised): 56 s on 16 vCPUs (AMD EPYC).", "Together these used 98 vCPU-minutes."]}}